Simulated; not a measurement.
{"formula": "FeCo6Ge3", "space_group": "P2_1/m", "property": "relaxed structure and formation energy", "method": {"name": "r²SCAN", "program": "dft", "known_error": "On magnetic metals in our tests, it missed measured formation enthalpies by 0.08 eV per atom and volumes by 2% on average. Its competing phases and elements may have used any of our builds. Put on one zero, their energies agreed within 0.13 meV per atom in nine of ten, but about one magnetic run in fifty ended in another state."}, "notes": ["A learned potential took the relaxation's first steps, and DFT finished it. No distortion of lower symmetry was looked for, except any that an order of spins or orbitals brings, so the crystal may be unstable against one.", "The hull is built from a list of measured and predicted phases of these elements, in the same method. Most of those were relaxed by a learned potential and then loosely by DFT, which in a few left the potential's cell as it was.", "In our tests the cohesive energies of 22 transition metals missed by 0.4 eV per atom on average, and a compound carries its elements' errors in proportion.", "The states at the Fermi level are averaged over about 0.1 eV.", "A label such as Co1 counts that element's sites, in the structure's order.", "The formation energy is relative to ferromagnetic bcc Fe, ferromagnetic fcc Co (lower in r²SCAN than its usual form) and diamond Ge.", "Our list of phases has no other structure of this formula, so none was compared.", "r²SCAN puts the magnetic metals Cr, Fe and Co too low in energy beside many of their compounds, so one that has been made can seem unstable, most of all where that element is among its competing phases. In our tests, the formation energies of CoSb, Co₂P, Zr₂Co, HfCo₂, FeGe, FeSi and Cr₃Si lay about 0.1 to 0.2 eV per atom above measured ones, but those of Pt's alloys with Cr or Fe (CrPt₃, FePt, FePt₃ and Fe₃Pt) lay about as far below.", "r²SCAN can give a metal moments that are too large, or that the real one lacks, and can choose the wrong order."], "caution": "Some of these results are doubtful; see the notes after them.", "values": {"formation_energy_eV_per_atom": -0.001, "energy_above_hull_meV_per_atom": 123, "cohesive_energy_eV_per_atom": 4.47, "band_gap_eV": 0.0, "states_at_fermi_level_per_eV_per_atom": 0.39, "unenhanced_sommerfeld_coefficient_mJ_per_K2_per_mol_of_atoms": 0.91, "density_g_per_cm3": 8.89, "volume_Å3_per_atom": 11.72, "magnetic_order": "ferromagnetic", "kind_of_order_is_decided_in_this_method": true, "net_moment_μB_per_formula_unit": 11.61, "dimensions_of_bonding": 3, "is_polar": false, "nearest_neighbours_Å": {"Co–Ge": 2.39, "Co–Co": 2.45, "Fe–Co": 2.45}, "neighbours": {"Fe": "10 Co (3 at 2.45, 5 at 2.47 and 2 at 2.90 Å), 2 Ge at 2.78 and 2.83 Å and 2 Fe at 2.88 Å", "Co1": "3 Fe at 2.47 Å, 7 Co at 2.47 to 2.90 Å and 4 Ge (2 at 2.47, 1 at 2.50 and 1 at 2.56 Å)", "Co2": "5 Ge (3 at 2.45, 1 at 2.48 and 1 at 2.58 Å), 8 Co (2 at 2.45 and 6 at 2.79 to 2.95 Å) and 1 Fe at 2.47 Å", "Co3": "7 Ge at 2.44 to 2.59 Å and 5 Co (1 at 2.53, 1 at 2.82 and 3 at 2.83 Å)", "Co4": "4 Ge (1 at 2.44, 2 at 2.51 and 1 at 2.54 Å), 3 Fe (2 at 2.45 and 1 at 2.47 Å) and 7 Co (1 at 2.46 and 6 at 2.76 to 2.90 Å)", "Co5": "8 Co at 2.45 to 2.53 Å, 4 Ge (1 at 2.72, 1 at 2.77 and 2 at 2.82 Å) and 2 Fe at 2.90 Å", "Co6": "4 Ge (1 at 2.39 and 3 at 2.45 Å), 1 Fe at 2.45 Å and 7 Co at 2.49 to 2.84 Å", "Ge1": "11 Co at 2.39 to 2.82 Å and 3 Ge (1 at 2.91 and 2 at 2.96 Å)", "Ge2": "9 Co at 2.45 to 2.72 Å, 1 Fe at 2.83 Å and 4 Ge (2 at 2.89 and 2 at 2.93 Å)", "Ge3": "8 Co at 2.44 to 2.58 Å, 1 Fe at 2.78 Å and 5 Ge (2 at 2.89, 1 at 2.91 and 2 at 2.96 Å)"}, "lowest_mixture_of_other_formulas": [{"formula": "CoGe", "space_group": "Pnma", "share_of_atoms": 0.4, "formation_energy_eV_per_atom": -0.104, "structure_is_by_analogy": true}, {"formula": "Co2FeGe", "space_group": "Fm-3m", "share_of_atoms": 0.4, "formation_energy_eV_per_atom": -0.205, "structure_is_from": "the Materials Project"}, {"formula": "Co", "share_of_atoms": 0.2}], "energy_above_that_mixture_meV_per_atom": 123}, "structure": {"cell": {"a": 7.001, "b": 4.075, "c": 8.632, "beta": 107.9}, "sites": [["Fe", "2e", 0.0521, 0.25, 0.4022], ["Co", "2e", 0.1435, 0.25, 0.7021], ["Co", "2e", 0.3486, 0.25, 0.304], ["Co", "2e", 0.5474, 0.25, 0.9042], ["Co", "2e", 0.7534, 0.25, 0.4981], ["Co", "2e", 0.8452, 0.25, 0.7969], ["Co", "2e", 0.9506, 0.25, 0.104], ["Ge", "2e", 0.2354, 0.25, 0.0063], ["Ge", "2e", 0.4548, 0.25, 0.6059], ["Ge", "2e", 0.6569, 0.25, 0.2009]], "relaxed_in": "r²SCAN", "before_relaxation": {"source": "a calculated one from the Alexandria database", "space_group": "P2_1/m", "cell": {"a": 7.521, "b": 3.802, "c": 8.422, "beta": 101.13}, "sites": [["Fe", "2e", 0.0481, 0.25, 0.3997], ["Co", "2e", 0.1682, 0.25, 0.7146], ["Co", "2e", 0.3643, 0.25, 0.3192], ["Co", "2e", 0.5654, 0.25, 0.8985], ["Co", "2e", 0.7384, 0.25, 0.4866], ["Co", "2e", 0.868, 0.25, 0.7726], ["Co", "2e", 0.9179, 0.25, 0.0916], ["Ge", "2e", 0.2162, 0.25, 0.0462], ["Ge", "2e", 0.4518, 0.25, 0.6071], ["Ge", "2e", 0.6415, 0.25, 0.1857]]}}, "notes_on_the_results": {"notes": ["The crystal's relaxation moved far from the starting structure."]}, "run_times": {"relaxation_and_ground_state": ["The learned potential PET-OMat, first guess at the structure, which DFT may not use (20 atoms): 9 s on 4 vCPUs (AMD EPYC).", "r²SCAN single point, 6 runs (20 atoms): from 24 s (36 k-points, spin-polarised) to 2.8 min (192 k-points, spin-polarised, light settings) on 4 vCPUs, summing to 7.0 min.", "r²SCAN single point, 8 runs (spin-polarised): from 18 s (20 atoms, 180 k-points, light settings) to 4.1 min (40 atoms, 180 k-points) on 16 vCPUs, summing to 9.9 min.", "r²SCAN single point, 3 runs (40 atoms, spin-polarised): from 4 s (100 k-points, light settings) to 8 s (192 k-points) on one H100 GPU, summing to 16 s.", "r²SCAN relaxation, 5 runs (spin-polarised): from 27 s (20 atoms, 168 k-points, 2 steps) to 4.5 min (40 atoms, 96 k-points, 8 steps) on 16 vCPUs, summing to 14 min.", "r²SCAN relaxation, 2 runs (spin-polarised, 6 steps): 7 s (40 atoms, 84 k-points) and 8 s (20 atoms, 360 k-points) on one H100 GPU.", "r²SCAN single point, with its SCF unconverged, 21 runs (spin-polarised, light settings): from 2.7 min (20 atoms, 192 k-points) to 16 min (40 atoms, 96 k-points) on 16 vCPUs, summing to 2.3 h.", "r²SCAN single point, with its SCF unconverged, 13 runs (20 atoms, spin-polarised, light settings): from 7.2 min (192 k-points) to 22 min (180 k-points) on 4 vCPUs, summing to 3.0 h.", "r²SCAN single point, 19 runs (spin-polarised, light settings): from 19 s to 9.1 min (both of those: 40 atoms, 100 k-points) on one H100 GPU, summing to 71 min.", "r²SCAN single point, 20 runs (spin-polarised, light settings): from 3.5 min (20 atoms, 192 k-points) to 23 min (40 atoms, 100 k-points) on 32 vCPUs, summing to 2.9 h.", "r²SCAN single point, 2 runs (20 atoms, spin-polarised, light settings): 4.2 min (192 k-points) and 18 min (180 k-points) on 4 vCPUs (Intel Xeon).", "r²SCAN single point (40 atoms, 120 k-points, spin-polarised, light settings): 2.5 min on 16 vCPUs (AMD EPYC).", "r²SCAN single point with band energies (20 atoms, 360 k-points, bands at 272 k-points, spin-polarised): 4.5 min on 16 vCPUs (Intel Xeon).", "Together these used 151 vCPU-hours and 72 min of an H100."]}}